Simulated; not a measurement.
{"formula": "BaMgRhGa2", "space_group": "P4/mmm", "property": "magnetic ground state among collinear orders", "method": {"name": "r²SCAN", "program": "dft", "known_error": "On metals with no moment on V to Ni or in an f shell in our tests, it told rightly whether a magnet has a net moment or is an antiferromagnet in 4 of 7, gave moments to 7 of 18 that have no magnetic order, and made weak magnets' moments several times too large. Its competing phases and elements may have used any of our builds. Put on one zero, their energies agreed within 0.13 meV per atom in nine of ten, but about one magnetic run in fifty ended in another state."}, "notes": ["The moments are spins alone, and a site's is that within a sphere whose radius is about 0.4 of its atom's shortest bond."], "caution": "Some of these results are doubtful; see the notes after them.", "structure": {"cell": {"a": 4.853, "c": 4.994}, "sites": [["Ba", "1a", 0, 0, 0], ["Mg", "1c", 0.5, 0.5, 0], ["Rh", "1d", 0.5, 0.5, 0.5], ["Ga", "2e", 0, 0.5, 0.5]], "relaxed_in": "r²SCAN", "starting_structure": "a calculated one from the Alexandria database"}, "values": {"magnetic_order": "ferromagnetic", "kind_of_order_is_decided_in_this_method": true, "net_moment_μB_per_formula_unit": 0.5, "magnetisation_T": 0.049, "site_moments_μB": {"Ba": 0.08, "Rh": 0.13}, "spin_polarisation_at_fermi_level_percent": -24, "list_of_orders": [{"order": "parallel spins", "energy_meV_per_magnetic_atom": 0}, {"order": "no moments", "energy_meV_per_magnetic_atom": 6.7}]}, "ground_state": {"method": "r²SCAN", "program": "dft", "energy_above_hull_meV_per_atom": 45}, "notes_on_the_results": {"notes": ["By their coarse meshes of k-points, the list's energies can be several meV off.", "The polarisation is averaged over about 0.1 eV, and is negative since it favours the minority spin.", "DFT often gives a metal weak moments that the real one lacks, so this one's may not be real.", "This is the lowest state found from six collinear starts. The list's distances and energies, per Rh, are from rougher runs with fewer k-points, on the structure relaxed from parallel spins. With the full k-points, and relaxed only where that promised a gain, the best other state lies 4.7 meV per Rh higher. Most of the moment lies outside the spheres of the atoms that count as magnetic, so these energies aren't couplings between those atoms' spins."]}}